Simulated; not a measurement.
{"series": "Wet etching of Si(OH)F₂–NHSiH₃, with 3 further water molecules", "what_changes": "the etchant", "about": "These values are gathered from the members' own records, and the series may have further members that aren't given here. A pair of members is compared in the methods that have both. The methods disagree on it if two put it in opposite orders, each by more than any stated margin, and it's otherwise too close to tell if one is within that margin. Signs are counted likewise. A percentage is null where the mean size is within the margin. Agreement between methods doesn't show that they're right.", "quantities": [{"quantity": "the free-energy barrier at 25 °C, in kJ/mol, as the largest rise from the separate reactants, their complex or an intermediate", "methods_and_checks": ["Each cluster is a free molecule, whose name gives the bond that breaks after a dash, or as atoms 1 and 2 of its SMILES, and one step's rate isn't a film's etch rate. The functionals' values are def2-TZVPD single points by PySCF 2.15.1, in SMD water unless another continuum is named, on B3LYP-D4's structures, which a learned potential proposed, and with B3LYP-D4's vibrations. Any CCSD(T) is Psi4 1.11's DLPNO, with MP2's correction to the basis limit and ωB97M-V's solvation. The separate reactants are the cluster alone, and the etchant with its waters, each at 1 mol/L but for water, which is pure. Every method's barrier is along the path whose top is the lowest found by ωB97M-V, though it may start from a minimum beside that path, and every method's highest free energy is on that same path, which needn't be the lowest by the other methods. These calculations missed their check against measurements. ωB97M-V's barriers are 13 kJ/mol (17%) off on average for molecules in water, and order 49 of 53 clearly different pairs rightly, but its differences are about as far off as the measured ones are large. Against films' etch rates it's 27 kJ/mol (30%) off for Si, Ge and their compounds, and 44 (54%) too low for metals' oxides. It orders only 24 of 35 clear pairs of films rightly, and wrongly makes nitride faster than silica in dilute HF, and Ge slower than Si in H₂O₂.", {"for": ["two HF", "HF with H₃O⁺", "HF₂⁻ with NH₄⁺", "HF with HCl", "HF with H₃PO₄", "H₃PO₄ with H₃O⁺"], "about": "The etchant's parts start together, and the cost of bringing them together from a dilute bath is left out."}], "members": [{"member": "HF", "note": "Associative.", "ωB97M-V": 34.8, "PBE0-D3(BJ)": 36.3, "r²SCAN-D4": 27.8, "LC-ωPBE-D3(BJ)": 36.7, "CCSD(T)": 44.8, "ωB97M-V in C-PCM": 41.5}, {"member": "F⁻", "note": "Associative.", "ωB97M-V": 59.3, "PBE0-D3(BJ)": 59.7, "r²SCAN-D4": 54.7, "LC-ωPBE-D3(BJ)": 55.8, "CCSD(T)": 68.2, "ωB97M-V in C-PCM": 61.0}, {"member": "HF₂⁻", "note": "Associative.", "ωB97M-V": 30.0, "PBE0-D3(BJ)": 32.8, "r²SCAN-D4": 21.9, "LC-ωPBE-D3(BJ)": 39.1, "CCSD(T)": 38.1, "ωB97M-V in C-PCM": 25.5}, {"member": "two HF", "note": "Associative. Its zero leaves out the coming together of HF and HF from a dilute bath, whose free energy is +4 kJ/mol by ωB97M-V at 1 mol/L, from three waters round each.", "ωB97M-V": 39.0, "PBE0-D3(BJ)": 40.9, "r²SCAN-D4": 34.0, "LC-ωPBE-D3(BJ)": 40.5, "CCSD(T)": 50.3, "ωB97M-V in C-PCM": 49.9}, {"member": "H₂F₃⁻", "note": "Associative.", "ωB97M-V": 23.9, "PBE0-D3(BJ)": 31.5, "r²SCAN-D4": 17.7, "LC-ωPBE-D3(BJ)": 34.6, "ωB97M-V in C-PCM": 30.2}, {"member": "HF with H₃O⁺", "note": "Associative. Its zero leaves out the coming together of HF and H₃O⁺ from a dilute bath, whose free energy is +21 kJ/mol by ωB97M-V at 1 mol/L, from three waters round each.", "ωB97M-V": 47.1, "PBE0-D3(BJ)": 53.3, "r²SCAN-D4": 46.1, "LC-ωPBE-D3(BJ)": 52.8, "ωB97M-V in C-PCM": 54.5}, {"member": "HF₂⁻ with NH₄⁺", "note": "Associative. Its zero leaves out the coming together of HF₂⁻ and NH₄⁺ from a dilute bath, whose free energy is +11 kJ/mol by ωB97M-V at 1 mol/L, from three waters round each.", "ωB97M-V": 26.8, "PBE0-D3(BJ)": 33.7, "r²SCAN-D4": 26.6, "LC-ωPBE-D3(BJ)": 33.9, "ωB97M-V in C-PCM": 30.6}, {"member": "HF with HCl", "note": "Associative. Its zero leaves out the coming together of Cl⁻, H₃O⁺ and HF from a dilute bath, whose free energy is +45 kJ/mol by ωB97M-V at 1 mol/L, from three waters round each.", "ωB97M-V": 39.6, "PBE0-D3(BJ)": 47.5, "r²SCAN-D4": 41.0, "LC-ωPBE-D3(BJ)": 46.3, "CCSD(T)": 40.3, "ωB97M-V in C-PCM": 37.2}, {"member": "HF with H₃PO₄", "note": "Associative. Its zero leaves out the coming together of HF and H₃PO₄ from a dilute bath, whose free energy is +3 kJ/mol by ωB97M-V at 1 mol/L, from three waters round each.", "ωB97M-V": 39.8, "PBE0-D3(BJ)": 37.7, "r²SCAN-D4": 28.8, "LC-ωPBE-D3(BJ)": 38.2, "ωB97M-V in C-PCM": 51.2}, {"member": "H₃PO₄", "note": "Associative.", "ωB97M-V": 32.7, "PBE0-D3(BJ)": 27.3, "r²SCAN-D4": 24.1, "LC-ωPBE-D3(BJ)": 32.4, "ωB97M-V in C-PCM": 38.7}, {"member": "H₂PO₄⁻", "note": "Associative.", "ωB97M-V": 21.9, "PBE0-D3(BJ)": 20.1, "r²SCAN-D4": 13.0, "LC-ωPBE-D3(BJ)": 21.3, "ωB97M-V in C-PCM": 26.7}, {"member": "H₃PO₄ with H₃O⁺", "note": "Associative. Its zero leaves out the coming together of H₃PO₄ and H₃O⁺ from a dilute bath, whose free energy is +10 kJ/mol by ωB97M-V at 1 mol/L, from three waters round each. Its record lists a doubt.", "ωB97M-V": 57.0, "PBE0-D3(BJ)": 58.3, "r²SCAN-D4": 55.0, "LC-ωPBE-D3(BJ)": 64.1}, {"member": "HO₂⁻, keeping its O–O bond", "note": "Associative. Its record lists a doubt.", "ωB97M-V": 46.0, "PBE0-D3(BJ)": 46.0, "r²SCAN-D4": 39.3, "LC-ωPBE-D3(BJ)": 45.3, "CCSD(T)": 49.0, "ωB97M-V in C-PCM": 44.3}]}, {"quantity": "the path's highest free energy above the separate reactants at 25 °C, in kJ/mol", "methods_and_checks": ["Each cluster is a free molecule, whose name gives the bond that breaks after a dash, or as atoms 1 and 2 of its SMILES, and one step's rate isn't a film's etch rate. The functionals' values are def2-TZVPD single points by PySCF 2.15.1, in SMD water unless another continuum is named, on B3LYP-D4's structures, which a learned potential proposed, and with B3LYP-D4's vibrations. Any CCSD(T) is Psi4 1.11's DLPNO, with MP2's correction to the basis limit and ωB97M-V's solvation. The separate reactants are the cluster alone, and the etchant with its waters, each at 1 mol/L but for water, which is pure. Every method's barrier is along the path whose top is the lowest found by ωB97M-V, though it may start from a minimum beside that path, and every method's highest free energy is on that same path, which needn't be the lowest by the other methods. These calculations missed their check against measurements. ωB97M-V's barriers are 13 kJ/mol (17%) off on average for molecules in water, and order 49 of 53 clearly different pairs rightly, but its differences are about as far off as the measured ones are large. Against films' etch rates it's 27 kJ/mol (30%) off for Si, Ge and their compounds, and 44 (54%) too low for metals' oxides. It orders only 24 of 35 clear pairs of films rightly, and wrongly makes nitride faster than silica in dilute HF, and Ge slower than Si in H₂O₂.", {"for": ["two HF", "HF with H₃O⁺", "HF₂⁻ with NH₄⁺", "HF with HCl", "HF with H₃PO₄", "H₃PO₄ with H₃O⁺"], "about": "The etchant's parts start together, and the cost of bringing them together from a dilute bath is left out."}], "members": [{"member": "HF", "ωB97M-V": 34.8, "PBE0-D3(BJ)": 36.3, "r²SCAN-D4": 27.8, "LC-ωPBE-D3(BJ)": 36.7, "CCSD(T)": 44.8, "ωB97M-V in C-PCM": 41.5}, {"member": "F⁻", "ωB97M-V": 43.0, "PBE0-D3(BJ)": 49.8, "r²SCAN-D4": 36.7, "LC-ωPBE-D3(BJ)": 46.9, "CCSD(T)": 55.0, "ωB97M-V in C-PCM": 42.3}, {"member": "HF₂⁻", "ωB97M-V": 30.0, "PBE0-D3(BJ)": 32.8, "r²SCAN-D4": 21.9, "LC-ωPBE-D3(BJ)": 39.1, "CCSD(T)": 38.1, "ωB97M-V in C-PCM": 25.5}, {"member": "two HF", "ωB97M-V": 39.0, "PBE0-D3(BJ)": 40.9, "r²SCAN-D4": 34.0, "LC-ωPBE-D3(BJ)": 40.5, "CCSD(T)": 50.3, "ωB97M-V in C-PCM": 49.9}, {"member": "H₂F₃⁻", "ωB97M-V": 23.9, "PBE0-D3(BJ)": 31.5, "r²SCAN-D4": 17.7, "LC-ωPBE-D3(BJ)": 34.6, "ωB97M-V in C-PCM": 30.2}, {"member": "HF with H₃O⁺", "ωB97M-V": 47.1, "PBE0-D3(BJ)": 53.3, "r²SCAN-D4": 46.1, "LC-ωPBE-D3(BJ)": 52.8, "ωB97M-V in C-PCM": 54.5}, {"member": "HF₂⁻ with NH₄⁺", "ωB97M-V": 26.8, "PBE0-D3(BJ)": 33.7, "r²SCAN-D4": 26.6, "LC-ωPBE-D3(BJ)": 33.9, "ωB97M-V in C-PCM": 30.6}, {"member": "HF with HCl", "ωB97M-V": 39.6, "PBE0-D3(BJ)": 47.5, "r²SCAN-D4": 41.0, "LC-ωPBE-D3(BJ)": 46.3, "CCSD(T)": 40.3, "ωB97M-V in C-PCM": 37.2}, {"member": "HF with H₃PO₄", "ωB97M-V": 39.8, "PBE0-D3(BJ)": 37.7, "r²SCAN-D4": 28.8, "LC-ωPBE-D3(BJ)": 38.2, "ωB97M-V in C-PCM": 51.2}, {"member": "H₃PO₄", "ωB97M-V": 32.7, "PBE0-D3(BJ)": 27.3, "r²SCAN-D4": 24.1, "LC-ωPBE-D3(BJ)": 27.2, "ωB97M-V in C-PCM": 33.6}, {"member": "H₂PO₄⁻", "ωB97M-V": 21.6, "PBE0-D3(BJ)": 16.1, "r²SCAN-D4": 9.0, "LC-ωPBE-D3(BJ)": 15.6, "ωB97M-V in C-PCM": 21.4}, {"member": "H₃PO₄ with H₃O⁺", "ωB97M-V": 57.0, "PBE0-D3(BJ)": 58.3, "r²SCAN-D4": 55.0, "LC-ωPBE-D3(BJ)": 64.1}, {"member": "HO₂⁻, keeping its O–O bond", "ωB97M-V": 27.7, "PBE0-D3(BJ)": 27.9, "r²SCAN-D4": 19.9, "LC-ωPBE-D3(BJ)": 33.9, "CCSD(T)": 34.7, "ωB97M-V in C-PCM": 24.2}]}, {"quantity": "the free energy of the whole reaction with the neutral reagent, between separate molecules with no explicit water at 25 °C, in kJ/mol", "methods_and_checks": ["Each cluster is a free molecule, whose name gives the bond that breaks after a dash, or as atoms 1 and 2 of its SMILES, and one step's rate isn't a film's etch rate. The functionals' values are def2-TZVPD single points by PySCF 2.15.1, in SMD water unless another continuum is named, on B3LYP-D4's structures, which a learned potential proposed, and with B3LYP-D4's vibrations. Any CCSD(T) is Psi4 1.11's DLPNO, with MP2's correction to the basis limit and ωB97M-V's solvation. The separate reactants are the cluster alone, and the etchant with its waters, each at 1 mol/L but for water, which is pure.", "Against eight measured equilibria, ωB97M-V's net reactions are 28 kJ/mol (109%) too favourable for the four in which HF replaces a borate's OH, and 6 (47%) off on average for the rest.", {"for": ["HF"], "about": "Against the NBS tables (Wagman et al., J. Phys. Chem. Ref. Data 11, Suppl. 2, 1982), ωB97M-V in SMD hydrates a lone HF 14 kJ/mol (43%) too weakly, and a water 4 kJ/mol (16%) too strongly, which by itself makes the side with HF too high."}], "members": [{"member": "HF", "ωB97M-V": -52.2, "PBE0-D3(BJ)": -49.2, "r²SCAN-D4": -58.7, "LC-ωPBE-D3(BJ)": -46.4, "CCSD(T)": -54.6, "ωB97M-V in C-PCM": -54.2}, {"member": "H₃PO₄", "ωB97M-V": -10.6, "PBE0-D3(BJ)": -9.2, "r²SCAN-D4": -13.7, "LC-ωPBE-D3(BJ)": -8.5, "CCSD(T)": -12.9, "ωB97M-V in C-PCM": -14.2}], "agreement": {"margin": 4.0, "all methods": {"on_each_member's_sign": {"agree": 2, "disagree": 0}, "on_each_pair's_order": {"agree": 1, "disagree": 0}}, "PBE0-D3(BJ) against ωB97M-V": {"on_each_member's_sign": {"agree": 2, "disagree": 0}, "on_each_pair's_order": {"agree": 1, "disagree": 0}, "mean_difference": 2.2, "mean_absolute_difference_as_percent_of_the_mean_size": 7.0, "mean_absolute_difference_in_changes_between_members_as_percent_of_their_mean_size": 3.8}, "r²SCAN-D4 against ωB97M-V": {"on_each_member's_sign": {"agree": 2, "disagree": 0}, "on_each_pair's_order": {"agree": 1, "disagree": 0}, "mean_difference": -4.8, "mean_absolute_difference_as_percent_of_the_mean_size": 15.3, "mean_absolute_difference_in_changes_between_members_as_percent_of_their_mean_size": 8.2}, "LC-ωPBE-D3(BJ) against ωB97M-V": {"on_each_member's_sign": {"agree": 2, "disagree": 0}, "on_each_pair's_order": {"agree": 1, "disagree": 0}, "mean_difference": 3.95, "mean_absolute_difference_as_percent_of_the_mean_size": 12.6, "mean_absolute_difference_in_changes_between_members_as_percent_of_their_mean_size": 8.9}, "CCSD(T) against ωB97M-V": {"on_each_member's_sign": {"agree": 2, "disagree": 0}, "on_each_pair's_order": {"agree": 1, "disagree": 0}, "mean_difference": -2.35, "mean_absolute_difference_as_percent_of_the_mean_size": 7.5, "mean_absolute_difference_in_changes_between_members_as_percent_of_their_mean_size": 0.2}, "ωB97M-V in C-PCM against ωB97M-V": {"on_each_member's_sign": {"agree": 2, "disagree": 0}, "on_each_pair's_order": {"agree": 1, "disagree": 0}, "mean_difference": -2.8, "mean_absolute_difference_as_percent_of_the_mean_size": 8.9, "mean_absolute_difference_in_changes_between_members_as_percent_of_their_mean_size": 3.8}}}]}